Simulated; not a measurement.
{"formula": "Mg6Ga8Al", "space_group": "R-3", "property": "relaxed structure and formation energy", "method": {"name": "r²SCAN", "program": "dft", "known_error": "On alloys and other crystals with few anions or none in our tests, it missed measured formation enthalpies by 0.05 eV per atom and volumes by 1.5% on average. Its competing phases and elements may have used any of our builds. Put on one zero, their energies agreed within 0.13 meV per atom in nine of ten, but about one magnetic run in fifty ended in another state."}, "notes": ["The hull is built from a list of measured and predicted phases of these elements, in the same method. Most of those were relaxed by a learned potential and then loosely by DFT, which in a few left the potential's cell as it was.", "The states at the Fermi level are averaged over about 0.1 eV.", "A label such as Ga1 counts that element's sites, in the structure's order.", "The formation energy is relative to hcp Mg, α-Ga and fcc Al.", "Our list of phases has no other structure of this formula, so none was compared."], "structure": {"cell": {"a": 7.71, "c": 17.183}, "sites": [["Mg", "18f", 0.0141, 0.2669, 0.7227], ["Ga", "6c", 0, 0, 0.3878], ["Ga", "18f", 0.0015, 0.6088, 0.7853], ["Al", "3a", 0, 0, 0]], "relaxed_in": "r²SCAN", "before_relaxation": {"source": "a calculated one from the Alexandria database", "space_group": "R-3", "cell": {"a": 7.587, "c": 18.15}, "sites": [["Mg", "18f", 0.01, 0.2561, 0.7195], ["Ga", "6c", 0, 0, 0.3971], ["Ga", "18f", 0.0236, 0.6153, 0.7902], ["Al", "3a", 0, 0, 0]]}}, "values": {"formation_energy_eV_per_atom": -0.015, "energy_above_hull_meV_per_atom": 137, "cohesive_energy_eV_per_atom": 2.45, "band_gap_eV": 0.0, "states_at_fermi_level_per_eV_per_atom": 0.39, "unenhanced_sommerfeld_coefficient_mJ_per_K2_per_mol_of_atoms": 0.92, "density_g_per_cm3": 4.11, "volume_Å3_per_atom": 19.66, "magnetic_order": "none", "dimensions_of_bonding": 3, "is_polar": false, "nearest_neighbours_Å": {"Ga–Ga": 2.63, "Mg–Ga": 2.76, "Mg–Al": 2.98}, "neighbours": {"Mg": "7 Ga at 2.76 to 3.04 Å, 1 Al at 2.98 Å and 5 Mg (1 at 3.09, 2 at 3.42 and 2 at 3.47 Å)", "Ga1": "3 Ga at 2.63 Å and 6 Mg (3 at 2.76 and 3 at 2.97 Å)", "Ga2": "3 Ga (1 at 2.63 and 2 at 2.90 Å), 5 Mg at 2.78 to 3.04 Å and 1 Al at 3.12 Å", "Al": "6 Mg at 2.98 Å and 6 Ga at 3.12 Å"}, "lowest_mixture_of_other_formulas": [{"formula": "MgGa2", "space_group": "P6_3/mmc", "share_of_atoms": 0.4, "formation_energy_eV_per_atom": -0.149, "structure_is_from": "the Materials Project"}, {"formula": "MgGa", "space_group": "Cmcm", "share_of_atoms": 0.4, "formation_energy_eV_per_atom": -0.173, "structure_is_by_analogy": true}, {"formula": "MgGaAl", "space_group": "Pnma", "share_of_atoms": 0.2, "formation_energy_eV_per_atom": -0.119, "structure_is_from": "Alexandria"}], "energy_above_that_mixture_meV_per_atom": 137}, "notes_on_the_results": {"notes": ["DFT reaches this structure both by itself and after a learned potential has taken the relaxation's first steps. No distortion of lower symmetry was looked for, except any that an order of spins or orbitals brings, so the crystal may be unstable against one.", "No moments survive from a start with parallel spins."]}, "run_times": {"relaxation_and_ground_state": ["The learned potential PET-MAD, first guess at the structure, which DFT may not use (15 atoms): 13 s on 4 vCPUs (AMD EPYC).", "r²SCAN single point, 3 runs (15 atoms): from 13 s (5×5×5 k-mesh, light settings) to 33 s (50 k-points, spin-polarised) on 4 vCPUs (Intel Xeon), summing to 70 s.", "r²SCAN single point, 2 runs (15 atoms): 9 s (5×5×5 k-mesh, spin-polarised, light settings) and 10 s (324 k-points) on 16 vCPUs (Intel Xeon).", "r²SCAN relaxation, 3 runs (15 atoms): from 6 s (5×5×5 k-mesh, 6 steps) to 15 s (324 k-points, 4 steps) on 16 vCPUs, summing to 29 s.", "r²SCAN single point with band energies (15 atoms, 162 k-points, bands at 145 k-points): 9 s on 16 vCPUs (AMD EPYC).", "Together these used 21 vCPU-minutes."]}}